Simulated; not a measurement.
{"formula": "V5O12", "space_group": "C2", "property": "band gap and magnetic moments under pressure", "method": {"name": "r²SCAN+U (U = 1 eV on V), from cells of slightly less and more volume with the shape and atoms relaxed, at 0 K", "program": "dft", "known_error": "In our tests of r²SCAN on nine mostly stiff crystals without moments, the gap's dE/d ln V was on average 1.0 eV from the measured one and its dE/dP 7 meV per GPa, though a soft crystal's error per GPa can be many times that, and those tests say nothing of a magnet's slopes."}, "notes": ["The remaining notes are on the crystal's structure and ground state.", "r²SCAN+U can choose the wrong magnetic order, or give one to a crystal that really has none.", "A U can give moments to a compound with one d electron that really has none, as it does the metal SrVO₃, and VO₂, whose ions really pair."], "caution": "Some of these results are doubtful; see the notes after them.", "structure": {"cell": {"a": 10.032, "b": 8.586, "c": 5.86, "beta": 110.25}, "sites": [["V", "2a", 0, 0, 0], ["V", "4c", 0.2001, 0.6615, 0.9807], ["V", "4c", 0.2191, 0.4819, 0.5066], ["O", "4c", 0.0999, 0.9939, 0.3267], ["O", "4c", 0.1244, 0.1659, 0.9512], ["O", "4c", 0.1329, 0.567, 0.6968], ["O", "4c", 0.1332, 0.8423, 0.9565], ["O", "4c", 0.1575, 0.5576, 0.2036], ["O", "4c", 0.1818, 0.302, 0.4836]], "relaxed_in": "r²SCAN+U (U = 1 eV on V)", "starting_structure": "a calculated one from the Alexandria database"}, "values": {"gap_slope_with_pressure_meV_per_GPa": -23.5, "gap_slope_with_log_volume_eV": 1.1, "least_direct_gap_slope_with_log_volume_eV": 0.6, "log_moment_slope_with_log_volume": 0.3, "hydrostatic_bulk_modulus_GPa": 47.0}, "ground_state": {"method": "r²SCAN+U", "program": "dft", "energy_above_hull_meV_per_atom": 50, "band_gap_eV": 1.2, "magnetic_order": "antiferromagnetic"}, "notes_on_the_results": {"notes": ["With 2% less and more volume (steps of 0.02 in ln V), and the shape and atoms relaxed, in the same magnetic order, the pressure changes by +0.98 and −0.90 GPa, which is a bulk modulus of 47.0 GPa. Each 1% of volume changes a by 0.15%, b by 0.56% and c by 0.27%, and the angles too.", "The r²SCAN+U gap changes by −22 meV when squeezed and by +22 meV when stretched, so dE/d ln V is 1.10 eV and dE/dP is −23.5 meV per GPa.", "The least direct gap changes by −11 meV when squeezed and by +13 meV when stretched, so its dE/d ln V is 0.60 eV and its dE/dP is −12.8 meV per GPa.", "The integral of the spin density's size, which is 0.07 μB per atom, changes by −0.60% when squeezed and by +0.61% when stretched, so d ln m/d ln V is 0.30.", "A slope of under 1 eV in the volume is within the method's error, so even its sign is unsure.", "The remaining notes are on the crystal's structure and ground state.", "Another structure of this formula, one from the Materials Project in space group P2_1/c, lies 21 meV per atom below the crystal."]}, "run_times": {"this_property": ["r²SCAN+U relaxation in a fixed cell, 9 runs (34 atoms, 90 k-points, spin-polarised): from 2.1 min (2 steps) to 6.7 min (8 steps) on 16 vCPUs (AMD EPYC), summing to 36 min.", "r²SCAN+U single point with band energies, 3 runs (34 atoms, 90 k-points, bands at 30 k-points, spin-polarised): 61 to 85 s each on 16 vCPUs (AMD EPYC), summing to 3.8 min.", "Together these used 11 vCPU-hours."]}}